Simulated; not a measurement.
{"formula": "Ba(AsF6)2", "space_group": "P1", "property": "point defect", "of": {"defect": "La on Ba's site"}, "method": {"name": "r²SCAN+rVV10 supercell at one k-point, searched from several starting structures in PBEsol, corrected for its size, and set against HSE06's band edges", "program": "VASP 6.6.1, with our DFT code for the band edges and the permittivity, and pydefect 0.10.1 for the correction"}, "notes": ["Charges from +1 to −1 were calculated, in a supercell of 60 atoms whose images lie 9.8 Å apart. There, at one mean-value k-point, away from Γ, VASP relaxed ten defect structures with PBEsol, and then, with r²SCAN+rVV10, the best at each charge that the defect held. A relaxation stops, often at its first step in the second functional, once it is predicted to gain under 4 meV more in the first or 8 meV in the second, and that gain is counted. One that runs out of steps may have up to 50 meV left. The size correction (after Kumagai and Oba) uses a static permittivity of 3.8 to 4.9 by axis.", "Only the nearest neighbours are listed, so longer bonds may be left out.", "The remaining notes are on the crystal's structure and ground state.", "The gap of a halide in r²SCAN+rVV10 is typically 25 to 35% too narrow, by our tests."], "caution": "Some of these results are doubtful; see the notes after them.", "structure": {"cell": {"a": 4.907, "b": 5.307, "c": 9.556, "alpha": 76.6, "beta": 74.54, "gamma": 62.52}, "sites": [["Ba", "1a", 0, 0, 0], ["As", "1a", 0.4859, 0.5433, 0.2646], ["As", "1a", 0.9002, 0.6747, 0.7371], ["F", "1a", 0.0508, 0.512, 0.9065], ["F", "1a", 0.1001, 0.8836, 0.7138], ["F", "1a", 0.0845, 0.7476, 0.2861], ["F", "1a", 0.2105, 0.407, 0.652], ["F", "1a", 0.4546, 0.4612, 0.0965], ["F", "1a", 0.4509, 0.2412, 0.3538], ["F", "1a", 0.5191, 0.8523, 0.1496], ["F", "1a", 0.5228, 0.6446, 0.4104], ["F", "1a", 0.5892, 0.9331, 0.8489], ["F", "1a", 0.6913, 0.4653, 0.7942], ["F", "1a", 0.7356, 0.8453, 0.5885], ["F", "1a", 0.8889, 0.3548, 0.2093]], "relaxed_in": "r²SCAN+rVV10", "starting_structure": "a guess, made by putting other elements into another crystal's structure, and relaxing or resizing it with learned potentials"}, "values": {"stable_charges": null, "transition_levels": null}, "ground_state": {"method": "r²SCAN+rVV10", "program": "our DFT code", "energy_above_hull_meV_per_atom": 0, "magnetic_order": "none"}, "notes_on_the_results": {"notes": ["The band edges are HSE06's, by our DFT code, 8.1 eV apart. Aligned by the mean electrostatic potential, HSE06's valence-band top lies 1.18 eV below r²SCAN+rVV10's, and its conduction-band bottom 0.56 eV above r²SCAN+rVV10's, whose gap is 6.32 eV with the supercell's settings. Unless it is said below, a deep level stays put while those edges move, so its depth changes by that edge's shift.", "The defect's levels aren't settled, since at a charge of −1 the whole cell rearranged. Started from the same rearrangement, the perfect supercell gains nothing that matters in PBEsol, so the rearrangement is the defect's own, and reaches too far for this cell.", "The study goes on without counting those runs of the defect, so none of the numbers below is settled. That leaves no calculated state at a charge of −1, though one there may be stable. It may lie far lower, so any formation energy below may be far too high, and any charge beyond those that were calculated is a guess. As the Fermi level rises through the gap, the defect's charge goes from +1 to 0. (+1/0) lies 4.57 eV above the valence-band top and 3.49 eV below the conduction-band bottom: its electron traps itself on and around one As (one with 6 F neighbours). That comes from the closed shell's own orbital, counted from the band edge, which avoids the self-interaction that spreads such a carrier. This level moves with that edge, so HSE06's shift is no part of its depth. In our tests an electron that spreads this far over its neighbours came out up to 1 eV deeper than in HSE06, where that charge often wasn't stable. A missing state could only deepen the donor level.", "At a charge of +1, it has 12 F at 2.54 to 2.79 Å, where Ba had 12 F at 2.76 to 2.95 Å. At a charge of 0 the defect has the trapped electron. 34% of its orbital is on one As, with 64% in all on six F nearby. The As's 6 bonds to F, of 1.69 to 1.83 Å, lengthen by between 0.02 and 0.51 Å. The As moves 0.19 Å relative to those neighbours.", "Formation energy, not settled: 0.14 eV with the Fermi level in mid-gap (−3.88 eV at the valence-band top and 0.68 eV at the conduction-band bottom), under the conditions of growth that favour the defect most, with chemical potentials, counted from the elements at 0 K, of −12.25 eV for La and −10.49 eV for Ba, in equilibrium with solid AsF₅ from the Materials Project, solid La(AsF₆)F₂ from our own calculations and solid Ba(AsF₃)(AsF₆)₂ (structure by analogy). Where the energy is below zero, the defect would form until it had moved the Fermi level.", "At a charge of 0 the defect can capture a hole from the valence-band top, which frees 4.57 eV. Its luminescence isn't settled, since its levels aren't, so these numbers are only for information. The atoms then move, by 5.8 amu^½ Å in mass-weighted distance, and give 2.73 eV to phonons, so the emission peaks at 1.83 eV. Of that relaxation, 0.54 eV is the correction for the cell's size, mostly for the ions' polarisation beyond it. The motion and its forces are only those within the cell. By the forces that set off that motion, the phonons' mean energy is 41 meV, and so the Huang–Rhys factor is 66. That makes the band 0.79 eV wide at half its height in the cold, and 0.97 eV at 300 K. The two states' parabolas cross 0.31 eV up, which is the classical barrier to capture without light. Any error in HSE06's gap passes into these energies.", "At a charge of −1 at least one starting structure didn't settle, or rearranged the whole cell, and is left out. Where La has a partly filled d or f shell, its levels are less sure, since r²SCAN misplaces such a shell.", "These further numbers aren't settled. A state at a charge of −1 isn't counted, since the whole cell rearranged. If it is counted, then by r²SCAN+rVV10's own states, at +1, 0 and −1, without the trapped one, (+1/−1) lies 2.94 eV below the conduction-band bottom."], "on_the_method": {"known_error": "Twenty donors' levels were 0.15 eV from measured ones on average, but the seven deeper than 0.1 eV were 0.4 off and the worst 1.4; formation energies were 0.5 eV off for Schottky and Frenkel pairs, nearly all in halides, and a like calculation of neutral oxygen vacancies was 0.8 eV off."}}, "run_times": {"this_property": ["Our DFT code, r²SCAN single point (15 atoms, 60 k-points): 22 s on 4 vCPUs (AMD EPYC).", "Our DFT code, r²SCAN single point (15 atoms, 192 k-points): 12 s on 16 vCPUs (AMD EPYC).", "Our DFT code, r²SCAN single point with band energies, 2 runs (15 atoms, 60 k-points): 9 s (bands at 52 k-points) and 17 s (bands at 176 k-points) on 16 vCPUs (AMD EPYC).", "Our DFT code, HSE06 single point with band energies (15 atoms, 24 k-points, bands at 2 k-points): 84 s on 16 vCPUs (AMD EPYC).", "Our DFT code, r²SCAN single point with band energies (15 atoms, 96 k-points, bands at 4 k-points): 11 s on 16 vCPUs (AMD EPYC).", "Our DFT code, r²SCAN DFPT Γ-point phonons, permittivity and Born charges with their ground state (15 atoms, 60 k-points, further k-points of its own for the field's response): 45 s on 16 vCPUs (AMD EPYC).", "pydefect, finite-size charge corrections, 18 runs: 2 to 3 s each on 4 vCPUs, summing to 39 s.", "Its runs, timed or not, include those on the perfect crystal, and any on an element, but not those behind its hull of competing phases."]}}